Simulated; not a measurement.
{"formula": "Eu2O2(SO4)", "space_group": "C2/c", "property": "sound speeds, the Debye temperature, and rough estimates of the thermal conductivity", "method": {"name": "Christoffel's equation for sound, starting from the crystal as relaxed in revPBE", "program": "dft", "run_in": "revPBE", "by_quantity": ["Debye temperature, longitudinal speed of sound, transverse speed of sound: revPBE, from the elastic constants"], "in_general": "The elastic constants, from strained cells in the ground state's own method, give the speeds and the Debye temperature. Cahill's model gives the conductivity of a glass, and Slack's formula a rough one for the crystal, with no scattering calculated and the anharmonicity guessed from Poisson's ratio. In our test on 51 measured crystals, with r²SCAN's elastic constants, Slack's was typically off by a factor of 2.6, either way. The ground state's own program gives the stresses. Our own scripts fit the elastic constants to them, and apply the published formulas.", "caveats": ["The ground state's runs didn't search the filling of the open d or f shell, so a state of lower energy, perhaps with a gap, may have been missed."]}, "caution": "Some of these results are doubtful; see the notes after them.", "structure": {"cell": {"a": 13.949, "b": 4.299, "c": 8.376, "beta": 107.96}, "sites": [["Eu", "8f", 0.1707, 0.0077, 0.0844], ["S", "4e", 0, 0.4374, 0.25], ["O", "8f", 0.0004, 0.2319, 0.3959], ["O", "8f", 0.0931, 0.3686, 0.797], ["O", "8f", 0.2464, 0.4818, 0.6235]], "relaxed_in": "revPBE", "starting_structure": "a measured one from the Crystallography Open Database"}, "values": {"longitudinal_sound_speed_of_a_polycrystal_in_km/s": 4.64, "shear_sound_speed_of_a_polycrystal_in_km/s": 2.31, "Debye_mean_of_the_sound_speeds_in_km/s": 2.58, "highest_sound_speed_in_any_direction_in_km/s": 4.86, "lowest_sound_speed_in_any_direction_in_km/s": 2.0, "acoustic_impedance_of_a_polycrystal_in_MRayl": 27.9, "Debye_temperature_from_the_elastic_constants_in_K": 324, "least_lattice_thermal_conductivity_at_300_K_by_Cahill's_model_in_W/(m_K)": 0.84, "lattice_thermal_conductivity_at_300_K_by_Slack's_formula_in_W/(m_K)": null}, "notes_on_the_results": {"notes": ["Sound, from the elastic constants by the DFT code's revPBE: in a polycrystal 4.64 km/s lengthwise and 2.31 in shear, from a bulk modulus of 86.6 GPa, a shear modulus of 31.9 GPa and a density of 6.00 g/cm³. Its acoustic impedance is 27.9 MRayl.", "The three waves' speeds in km/s are 4.48, 2.20 and 2.02 along a; 4.81, 2.81 and 2.01 along b; 4.70, 2.79 and 2.37 along c. Over all directions they range from 2.00 to 4.86.", "Debye temperature: 324 K, from a mean speed of 2.58 km/s, which is over the single crystal's directions and weights the slowest waves most.", "Cahill's model gives 0.84 W/(m K) at 300 K for the conductivity that its lattice would have as a glass, which is roughly the least that it could have.", "In revPBE it is a metal, whose electrons carry and scatter heat, so Slack's estimate is left out.", "A strain moves atoms by up to 0.07 Å, so a constant may depend on the strain's size."]}, "run_times": {"this_calculation": ["revPBE relaxation in a fixed cell for the elastic constants, 9 runs (18 atoms, 1,008 k-points, spin-polarised): from 3.7 min (4 steps) to 56 min (9 steps) on 16 vCPUs, summing to 2.9 h.", "revPBE single point for the elastic constants (18 atoms, 1,008 k-points, spin-polarised): 55 s on 16 vCPUs (AMD EPYC).", "Together these used 47 vCPU-hours."]}}